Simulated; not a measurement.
{"formula": "Ru2MnGe", "space_group": "P4/mmm", "property": "optical response and colour of a metal", "method": {"name": "r²SCAN", "program": "dft", "known_error": "In our tests on 21 metals, its reflectance near 633 nm missed the measured one by 4 percentage points in the median, but by 19 to 28 in copper, TiN and AuAl₂, and in an earlier test by 38 in VN."}, "notes": ["The spectrum is that of independent particles, without local fields or spin–orbit coupling. The free electrons' damping isn't calculated, but taken as 0.1 eV. The transitions between bands are smeared by 0.1 eV, and their lifetimes, which would smooth peaks and dips, are left out.", "A reflectance is a flat surface's at normal incidence, and the colour is that of its mirror reflection in daylight. They and ε are means over polarisations. The film is free-standing and has that mean ε, and the sunlight is AM1.5G. The sphere is far smaller than the wavelength, and a value for a range is a mean over photon energy. The dip is the lowest clear local minimum from 390 to 750 nm, and its place is only rough.", "These are the figures of the magnetic order that is given, and can change much with that order. The plasma energy and colour can be far off if the moments are false.", "The lowest plasmon is taken as the first energy at which ε₁ rises through zero with an ε₂ under 2, or under 5 if that zero is sharp. The strongest peak of energy loss can lie far higher. Over 8 eV ε₁ often grazes zero, so the plasmon can be many eV wide, and another zero could have counted. Its energy hasn't been tested against measurement.", "The remaining notes are on the crystal's structure and ground state.", "r²SCAN can give a metal moments that are too large, or that the real one lacks, and can choose the wrong order."], "caution": "The crystal's structure or ground state is in some doubt; see the notes after the results.", "values": {"unscreened_plasma_energy_of_free_electrons_eV": 3.67, "least_unscreened_plasma_energy_over_polarisations_eV": 3.47, "polarisation_of_plasmon_and_onset": "along c", "lowest_plasmon_eV": 20.03, "interband_onset_eV": null, "reflectance_percent": {"450 nm": 50, "550 nm": 50, "633 nm": 51, "650 nm": 52}, "permittivity_at_633_nm": {"ε1": 8.3, "ε2": 22}, "dip_in_reflectance": {"wavelength_nm": 470, "reflectance_percent": 49}, "interband_ε2": {"0.5 eV": 43, "0.75 eV": 36, "1 eV": 21, "1.25 eV": 25, "1.5 eV": 30, "2 eV": 22, "3 eV": 20, "5 eV": 10}, "colour_CIELAB": {"L*": 76, "a*": 1, "b*": 0, "C*": 1}, "sunlight_absorbed_by_an_opaque_piece_percent": 46, "daylight_through_a_10_nm_film_percent": 21, "width_of_hyperbolic_range_eV": 0.0, "absorption_of_a_small_sphere_in_water_um2_per_um3": {"400 to 700 nm": 9.7, "700 to 1350 nm": 4.2}, "mean_interband_ε2_from_800_to_2500_nm": 31}, "structure": {"cell": {"a": 4.208, "c": 3.011}, "sites": [["Ru", "2e", 0, 0.5, 0.5], ["Mn", "1a", 0, 0, 0], ["Ge", "1c", 0.5, 0.5, 0]], "relaxed_in": "r²SCAN", "starting_structure": "a calculated one from the Open Quantum Materials Database"}, "ground_state": {"method": "r²SCAN", "program": "dft", "energy_above_hull_meV_per_atom": 49, "magnetic_order": "ferromagnetic", "kind_of_order_is_decided_in_this_method": false}, "notes_on_the_results": {"notes": ["The free electrons' plasma energy is 3.67 eV (3.5 across c and 4.0 along c). The plasmon is given for light polarised along c, where the crystal conducts best. That polarisation's ε₁ first rises through zero at 0.86 eV, but with an ε₂ of 22 that is too damped to count as a plasmon. The lowest zero that is sharp, or has little loss, is the plasmon at 20.03 eV.", "Up to 8 eV, the mean ε₂ of the transitions between bands has local peaks of 50 at 0.6 eV and 31 at 1.4 eV. For light polarised along c, the ε₂ of the transitions between bands is already over 1 at 0.3 eV, the lowest energy that is looked at, so no onset is given. A clear window, in which it stays under 1 just above the plasmon, is looked for only where the plasmon lies under 5 eV.", "The absorption of a small sphere of it in water has no strong, clear peak between 0.5 and 5 eV, but rises to 52 μm² per μm³ by 5 eV. The sphere's plasmon needs ε₁ near −3.5 and a small ε₂.", "From 5.92 eV to 6.32 eV, ε₁ is negative for one polarisation and positive for another, and that is the widest of several such stretches. But to count as hyperbolic it has to be larger in size than ε₂ in both, and no such range is 0.05 eV wide. Within that stretch it comes nearest at 6.12 eV, where ε is −1.9 + 9.8i across c and 0.47 + 8.3i along c.", "The remaining notes are on the crystal's structure and ground state.", "The crystal lies 49 meV per atom above another structure of this formula, one from the Materials Project in space group Fm-3m.", "The magnetic order is undecided, since the lowest states are too close to rank with confidence."]}, "run_times": {"this_property": ["r²SCAN single point with independent-particle optics (4 atoms, 3,840 k-points, 960-point k-mesh for the optics, 67 bands, k·p interpolation between the k-points, spin-polarised): 67 s on 4 vCPUs (AMD EPYC)."]}}